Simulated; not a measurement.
{"material": "amorphous GeO₂", "defect": "Ag in place of Ge", "method": "These results are calculated by density functional theory, in the hybrid HSE06 unless a key names another functional. The film is modelled by 6 periodic cells, with no surface, which were chosen from 11 for a low energy and a wide gap. First the learned potential PET-MAD-S 1.6 quenched them from the melt at about 60 K/ps, with springs to keep hot anions from pairing. r²SCAN then aged each by keeping whichever of over 100 local disturbances lowered it, and r²SCAN+rVV10 relaxed it to zero stress. Plain r²SCAN then relaxed its atoms once more. Each site is a random Ge atom of a cell. The film only relaxes about the defect, and isn't melted or annealed with it, so an impurity that was there during growth may be bonded otherwise. Our plane-wave PAW DFT code relaxed each charge at fixed volume and spin, first in r²SCAN (500 eV) from distorted starts and from the neighbouring charges' structures, and then in HSE06 (450 eV) from the best of those, at the k-point (¼, ¼, ¼), with Γ too for the band edges. Spin–orbit coupling and zero-point motion are left out. Charged cells have Kumagai and Oba's correction, and vertical levels that of Gake et al., both in our own code, with the film's dielectric constants from perturbation theory in r²SCAN, at Γ in one to three of its cells. A carrier that is trapped away from the defect gets a point charge of its own, even in a neutral cell. Where such a neutral has one pair and no spin, the defect's point charge is shifted by the dipole of the ions' moves. With a distant carrier the correction is rough, and can be off by more than the error stated below.", "known_error": "In our tests, mostly on vacancies, H and main-group guests in oxides and nitrides, a site's thermodynamic level in HSE06 moved by 0.05 eV in VASP at the same structures (root mean square), by 0.2 in a cell four times as large, and by 0.2 with 60% more starts, which moved a mean of six sites by 0.1. Most hardly moved, and a few by 1 eV or more. Those starts moved HSE06's vertical levels by 0.4 eV, and formation energies in both HSE06 and r²SCAN by 0.2, apart from two sites in Si₃N₄. Where we compared them, HSE06's gaps of such cells lay from about 1.5 eV under measured ones (SiO₂ and AlN) to about 1 over (Nb₂O₅), so whether a level near an edge is in a real film's gap isn't settled.", "check_against_measurements": "In HSE06, eleven vertical levels in amorphous oxides were 0.9 eV from measured absorption, photoemission and detrapping energies (root mean square), which misses our bar of 0.6, though an absorption also has the attraction that these leave out. The error in a change was 1.2 eV, against 2.1 for predicting none. HSE06's thermodynamic levels in two silicate glasses failed against redox potentials in melts: under 80% of pairs were in order, and changes were worse than predicting none. A melt compensates each charge and these cells don't, and the errors follow the defect's charge, by about 1 eV for each unit.", "definitions": "A level is the Fermi level at which two relaxed charges are equal in energy, whatever barrier lies between them. A vertical level keeps the atoms of its first charge, and has no attraction between electron and hole. Each method's edges are its own highest filled and lowest empty levels of the same cell with nothing added. They can be tail states, and they and the film's own traps can lie on the miscoordinated atoms that a fast quench leaves. U is the level at which a charge gains an electron less that at which it loses one. It is given only at sites where every carrier is on or beside the defect, and the spin on the Ag changes in both steps with no bond between anions made or broken, so its mean needn't be the difference of the mean levels. A carrier counts as spread if under about half of it lies in a sphere of 15 atoms' volume. So small a cell can't hold a shallow, hydrogen-like state. A state with no unpaired electron is spin-restricted. Each method has its own state of each charge, which is the lowest that it found before any correction, except that one with a spread carrier has to be 0.7 eV lower to count, and one with a carrier trapped elsewhere 0.5 eV. Charges that weren't tried can be lower, as the film itself can trap further carriers. A bond is any contact within 0.45 Å of the covalent radii's sum that no third atom bridges at over 80°. But two cations, or two anions, that have two N or O neighbours in common count as bonded only if they share a filled orbital near the gap. Formation energies have the Fermi level at the method's own valence edge, and exchange atoms with fcc Ag and Ge. They leave out what the glass itself gained, where undoing the defect shows a gain. If the Ag held all the change, its formal valence would be the charge plus 4. An atom's spin or share is that in its Voronoi cell. Where a state lists contacts between the film's cations, two that have an N or O neighbour in common appear only if they share a filled orbital near the gap. A real bond can be missing from that list.", "charges_tried": ["0", "−1", "−2"], "charges_left_out_as_too_large_for_the_cell": ["−3"], "site": "6 of 6", "place_angstrom": [1.84, 3.31, 5.37], "bonds_of_the_Ge_that_was_there_in_r2scan": "O at 1.73, O at 1.75, O at 1.76, O at 1.76 Å", "the_host_cells_atoms_by_number_of_bonds_in_r2scan": {"Ge": {"4": 36}, "O": {"2": 72}}, "structure_before_relaxing_made_from_the_r2scan_host": {"lattice_angstrom": [[12.216, -0.336, -0.375], [-0.352, 12.298, 0.174], [-0.378, 0.186, 11.481]], "positions_angstrom": {"Ge1": [4.86, 0.44, 0.19], "Ge2": [6.83, 8.52, 10.1], "Ge3": [-0.54, 3.35, 10.43], "Ge4": [0.73, 9.36, 10.86], "Ge5": [4.32, 2.21, 8.97], "Ge6": [9.07, 8.0, 1.31], "Ge7": [1.39, 0.42, 5.83], "Ge8": [5.92, 10.61, 8.27], "Ge9": [2.24, 6.26, 4.77], "Ge10": [1.4, 2.48, 8.1], "Ge11": [11.34, 9.26, 7.46], "Ge12": [0.03, 0.58, 3.05], "Ge13": [2.13, 7.08, 8.0], "Ge14": [7.05, 9.04, 5.98], "Ge15": [1.27, 8.75, 3.51], "Ge16": [6.58, 1.39, 7.22], "Ge17": [6.08, 2.75, 1.65], "Ge18": [10.29, 5.98, 3.48], "Ge19": [3.29, 4.46, 1.14], "Ge20": [4.14, 5.23, 9.86], "Ge21": [1.81, 9.72, 6.42], "Ge22": [4.03, 10.02, 10.54], "Ge23": [-0.35, 6.58, 10.3], "Ge24": [3.63, 7.49, 2.4], "Ge25": [1.88, 1.79, 1.03], "Ge26": [6.91, 4.95, 11.27], "Ge27": [7.38, 5.02, 2.96], "Ge28": [11.21, 3.07, 3.67], "Ge29": [9.01, 1.97, 5.55], "Ge30": [6.43, 7.96, 3.19], "Ge31": [9.42, 6.96, 6.29], "Ge32": [11.46, 10.01, 1.29], "Ge33": [9.22, 1.82, 8.48], "Ge34": [9.28, 11.52, 6.87], "Ge35": [8.71, 6.24, 9.04], "O36": [11.63, 1.87, 2.5], "O37": [2.03, 3.4, 1.7], "O38": [2.29, 3.55, 7.04], "O39": [2.88, 4.55, 10.86], "O40": [0.54, 10.41, 0.48], "O41": [0.18, 3.42, 8.85], "O42": [-0.02, 9.72, 9.33], "O43": [9.75, 2.62, 7.01], "O44": [10.88, 11.55, 1.84], "O45": [1.59, 0.6, 2.27], "O46": [3.52, 6.52, 8.88], "O47": [2.37, 8.69, 2.14], "O48": [0.56, 1.89, -0.12], "O49": [5.15, 1.23, 10.16], "O50": [9.58, 0.33, 5.34], "O51": [1.99, 6.26, 6.47], "O52": [7.41, 7.42, 8.84], "O53": [8.11, 7.6, -0.08], "O54": [2.33, 1.67, 4.97], "O55": [-0.35, 4.98, 11.04], "O56": [7.47, 2.04, 8.59], "O57": [10.27, 6.95, 2.03], "O58": [6.99, 3.31, 3.04], "O59": [6.51, 3.29, 11.62], "O60": [4.78, 3.91, 1.82], "O61": [9.41, 0.08, 8.22], "O62": [2.63, 1.84, 9.15], "O63": [5.15, 8.23, 2.01], "O64": [6.4, 11.95, 7.29], "O65": [4.89, 1.72, 7.39], "O66": [8.73, 5.37, 3.98], "O67": [9.08, 5.65, 7.42], "O68": [2.01, 11.43, 6.69], "O69": [8.31, 10.18, 6.35], "O70": [6.22, 6.23, 3.46], "O71": [10.04, 9.28, 0.63], "O72": [10.02, 8.15, 7.45], "O73": [4.78, 3.89, 8.95], "O74": [5.81, 9.23, 7.19], "O75": [5.75, 1.04, 1.59], "O76": [2.24, 9.49, 4.76], "O77": [9.56, 2.81, 4.15], "O78": [-0.15, 12.2, 4.83], "O79": [3.34, 1.26, 0.28], "O80": [10.88, 10.87, 7.05], "O81": [10.2, 6.75, 9.81], "O82": [3.65, 7.04, 4.11], "O83": [11.3, 4.65, 2.97], "O84": [0.3, 7.75, 11.42], "O85": [0.6, 6.76, 8.8], "O86": [2.43, 4.57, 4.33], "O87": [7.99, 8.47, 2.6], "O88": [8.1, 4.91, 10.01], "O89": [4.17, 11.19, 11.86], "O90": [10.01, 2.49, 9.87], "O91": [5.13, 8.65, 10.6], "O92": [2.62, 8.74, 7.64], "O93": [0.89, 7.09, 3.99], "O94": [7.26, 2.0, 5.72], "O95": [0.08, 3.34, 5.4], "O96": [2.45, 9.33, 10.61], "O97": [4.36, 10.87, 9.03], "O98": [10.63, 6.73, 5.05], "O99": [-0.19, 9.58, 3.14], "O100": [7.88, 5.41, 1.32], "O101": [7.87, 7.52, 5.71], "O102": [6.14, 9.1, 4.48], "O103": [7.12, 10.16, 9.5], "O104": [0.17, 9.12, 6.52], "O105": [5.48, 5.87, 10.8], "O106": [0.64, 1.18, 7.22], "O107": [3.06, 6.14, 1.46], "Ag108": [1.84, 3.31, 5.37]}}, "gap_in_hse06_ev": 5.16, "gap_in_r2scan_ev": 3.88, "levels": [{"charges": "0/−1", "above_valence_edge_in_hse06_ev": 2.27, "below_conduction_edge_in_hse06_ev": 2.88, "above_valence_edge_in_r2scan_ev": 1.35, "notes_on_hse06": ["Here the spin changes on the atoms beside the Ag, and hardly on the Ag itself."]}, {"charges": "−1/−2", "above_valence_edge_in_hse06_ev": 3.37, "below_conduction_edge_in_hse06_ev": 1.78, "above_valence_edge_in_r2scan_ev": 2.68}], "vertical_levels": [{"from_charge": "0", "to_charge": "−1", "above_valence_edge_in_hse06_ev": 3.86, "below_conduction_edge_in_hse06_ev": 1.3}, {"from_charge": "−1", "to_charge": "0", "above_valence_edge_in_hse06_ev": 0.92, "below_conduction_edge_in_hse06_ev": 4.23}, {"from_charge": "−1", "to_charge": "−2", "above_valence_edge_in_hse06_ev": 5.07, "below_conduction_edge_in_hse06_ev": 0.08}, {"from_charge": "−2", "to_charge": "−1", "above_valence_edge_in_hse06_ev": 2.19, "below_conduction_edge_in_hse06_ev": 2.97}], "states_in_hse06": [{"charge": "0", "unpaired_electrons": 1, "carriers": "on or beside the defect", "lowest_of_the_charges_tried_at_fermi_levels": "below 2.27 eV", "formation_energy_in_r2scan_ev": 7.59, "bonds_of_the_added_Ag": "O at 1.93, O at 1.94, O at 1.95 Å", "atoms_with_most_spin": [{"atom": "O95", "spin": 0.87, "from_the_added_atom_angstrom": 3.0, "bonds": "Ge at 1.77 Å"}, {"atom": "O86", "spin": 0.12, "from_the_added_atom_angstrom": 1.9, "bonds": "Ge at 1.73, Ag at 1.94 Å"}], "other_minima": [{"uncorrected_energy_over_this_in_hse06_ev": 0.06, "unpaired_electrons": 1}, {"uncorrected_energy_over_this_in_hse06_ev": 0.12, "unpaired_electrons": 1, "carriers": "some trapped elsewhere in the film"}, {"uncorrected_energy_over_this_in_hse06_ev": 0.42, "unpaired_electrons": 3, "carriers": "some trapped elsewhere in the film"}, {"uncorrected_energy_over_this_in_hse06_ev": 0.5, "unpaired_electrons": 3, "carriers": "some trapped elsewhere in the film"}, {"uncorrected_energy_over_this_in_hse06_ev": 0.67, "unpaired_electrons": 3}], "unpaired_electrons_tried_in_either_method": [1, 3], "starts": {"HSE06": 7, "r²SCAN": 28}, "largest_force_ev_per_angstrom": 0.036, "relaxed_positions_of_atoms_that_moved_over_0.15_angstrom": {"Ge1": [4.87, 0.45, 0.01], "Ge3": [-0.28, 3.42, 10.09], "Ge5": [4.44, 2.25, 8.76], "Ge6": [8.92, 8.14, 1.42], "Ge7": [1.6, 0.26, 5.8], "Ge9": [1.85, 6.16, 4.8], "Ge10": [1.6, 2.63, 7.61], "Ge12": [0.2, 0.59, 3.09], "Ge15": [1.15, 8.82, 3.57], "Ge16": [6.74, 1.35, 7.04], "Ge24": [3.4, 7.33, 2.43], "Ge25": [1.96, 1.67, 0.83], "Ge28": [11.33, 3.25, 3.71], "Ge29": [9.11, 1.8, 5.18], "Ge30": [6.24, 7.89, 3.26], "Ge32": [11.34, 10.15, 1.34], "Ge33": [9.43, 1.82, 8.12], "Ge34": [9.36, 11.42, 6.61], "O36": [12.31, 2.0, 2.96], "O37": [2.37, 3.12, 1.75], "O38": [2.6, 3.45, 6.41], "O39": [3.03, 4.32, 10.86], "O40": [0.36, 10.45, 0.48], "O41": [0.55, 3.62, 8.58], "O43": [9.88, 2.53, 6.57], "O44": [10.89, 11.76, 1.89], "O45": [1.63, 0.52, 2.08], "O46": [3.37, 6.43, 9.0], "O47": [2.2, 8.58, 2.19], "O48": [0.67, 2.04, -0.26], "O49": [5.19, 1.32, 10.04], "O50": [9.68, 0.16, 5.04], "O51": [1.94, 6.11, 6.51], "O54": [2.86, 1.13, 4.95], "O55": [-0.23, 5.0, 10.85], "O56": [7.71, 2.09, 8.31], "O57": [10.1, 7.09, 2.13], "O60": [4.9, 4.06, 1.83], "O61": [9.53, 0.07, 7.91], "O62": [2.74, 1.95, 8.75], "O63": [4.94, 8.06, 2.11], "O65": [5.09, 1.78, 7.21], "O68": [1.93, 11.27, 6.92], "O69": [8.28, 10.14, 6.17], "O70": [6.16, 6.16, 3.59], "O71": [9.82, 9.5, 0.83], "O73": [4.84, 3.95, 8.79], "O75": [5.53, 1.13, 1.51], "O77": [9.71, 2.57, 3.76], "O78": [0.08, 12.05, 4.76], "O79": [3.21, 0.92, -0.08], "O80": [10.94, 10.75, 6.82], "O82": [3.35, 6.73, 4.09], "O83": [11.15, 4.73, 2.83], "O85": [0.52, 6.9, 8.76], "O86": [1.44, 4.62, 4.12], "O87": [7.75, 8.5, 2.65], "O89": [4.37, 11.22, 11.77], "O90": [10.31, 2.53, 9.42], "O92": [2.73, 8.6, 7.59], "O93": [0.63, 7.25, 4.15], "O94": [7.38, 1.78, 5.47], "O95": [-0.29, 3.91, 5.72], "O96": [2.37, 9.55, 10.64], "O99": [-0.26, 9.71, 3.15], "O102": [5.96, 8.98, 4.58], "O104": [0.25, 8.92, 6.62], "O106": [0.72, 1.31, 6.89], "O107": [2.93, 6.04, 1.35], "Ag108": [2.26, 2.92, 4.57]}}, {"charge": "−1", "unpaired_electrons": 0, "carriers": "on or beside the defect", "lowest_of_the_charges_tried_at_fermi_levels": "above 2.27 eV and below 3.37 eV", "formation_energy_in_r2scan_ev": 8.94, "correction_included_in_hse06_ev": 0.21, "bonds_of_the_added_Ag": "O at 1.93, O at 1.93, O at 1.94, O at 2.52 Å", "other_minima": [{"uncorrected_energy_over_this_in_hse06_ev": 0.33, "unpaired_electrons": 2, "carriers": "some trapped elsewhere in the film"}, {"uncorrected_energy_over_this_in_hse06_ev": 0.35, "unpaired_electrons": 2}], "unpaired_electrons_tried_in_either_method": [0, 2], "starts": {"HSE06": 4, "r²SCAN": 22}, "largest_force_ev_per_angstrom": 0.014, "relaxed_positions_of_atoms_that_moved_over_0.15_angstrom": {"Ge1": [4.76, 0.54, -0.13], "Ge3": [-0.37, 3.43, 10.07], "Ge5": [4.11, 2.43, 8.59], "Ge7": [1.64, 0.28, 5.76], "Ge10": [1.19, 2.9, 7.19], "Ge12": [0.18, 0.54, 3.14], "Ge19": [3.38, 4.43, 1.28], "Ge25": [1.91, 1.67, 0.84], "Ge28": [11.46, 3.13, 4.06], "Ge29": [9.05, 1.88, 5.41], "O36": [12.18, 1.92, 3.0], "O37": [2.45, 3.04, 1.85], "O38": [2.69, 3.29, 6.25], "O39": [3.06, 4.32, 11.03], "O41": [0.2, 3.67, 8.46], "O43": [9.78, 2.54, 6.86], "O45": [1.55, 0.5, 2.05], "O46": [3.19, 6.5, 9.21], "O48": [0.63, 2.14, -0.22], "O49": [4.9, 1.45, 9.86], "O50": [9.56, 0.21, 5.23], "O51": [2.19, 6.03, 6.54], "O54": [2.85, 1.04, 4.78], "O55": [-0.25, 5.02, 10.8], "O58": [7.09, 3.2, 2.96], "O60": [4.94, 4.07, 1.95], "O62": [2.41, 2.4, 8.56], "O65": [4.96, 1.88, 7.16], "O68": [1.98, 11.32, 6.94], "O70": [6.25, 6.13, 3.58], "O71": [9.95, 9.34, 0.81], "O73": [4.71, 4.08, 8.77], "O75": [5.44, 1.19, 1.37], "O77": [9.76, 2.67, 4.07], "O78": [0.12, 11.94, 4.76], "O79": [3.06, 0.86, -0.14], "O83": [11.41, 4.64, 3.16], "O85": [0.45, 6.9, 8.64], "O86": [2.28, 4.75, 3.84], "O89": [4.4, 11.33, 11.66], "O90": [10.19, 2.49, 9.65], "O92": [2.7, 8.59, 7.57], "O93": [0.88, 7.19, 4.24], "O95": [0.11, 3.74, 5.88], "O96": [2.41, 9.55, 10.68], "O106": [0.66, 1.26, 6.81], "Ag108": [2.58, 2.91, 4.36]}}, {"charge": "−2", "unpaired_electrons": 1, "carriers": "on or beside the defect", "lowest_of_the_charges_tried_at_fermi_levels": "above 3.37 eV", "formation_energy_in_r2scan_ev": 11.62, "correction_included_in_hse06_ev": 0.87, "bonds_of_the_added_Ag": "O at 2.03, O at 2.11, O at 2.15, O at 2.44 Å", "atoms_with_most_spin": [{"atom": "Ag108", "spin": 0.45}, {"atom": "O38", "spin": 0.24, "from_the_added_atom_angstrom": 2.1, "bonds": "Ge at 1.71, Ag at 2.11 Å"}, {"atom": "O54", "spin": 0.19, "from_the_added_atom_angstrom": 2.0, "bonds": "Ge at 1.71, Ag at 2.03 Å"}], "other_minima": [{"uncorrected_energy_over_this_in_hse06_ev": 0.21, "unpaired_electrons": 1}], "unpaired_electrons_tried_in_either_method": [1], "starts": {"HSE06": 2, "r²SCAN": 14}, "largest_force_ev_per_angstrom": 0.027, "relaxed_positions_of_atoms_that_moved_over_0.15_angstrom": {"Ge1": [5.04, 0.39, 0.04], "Ge3": [-0.03, 3.32, 10.22], "Ge5": [4.5, 2.24, 8.87], "Ge6": [8.9, 8.17, 1.4], "Ge7": [1.67, 0.17, 5.83], "Ge9": [1.79, 5.83, 4.62], "Ge10": [1.8, 2.53, 7.6], "Ge11": [11.37, 9.1, 7.41], "Ge12": [0.25, 0.6, 3.09], "Ge13": [2.0, 6.79, 7.9], "Ge15": [1.11, 8.64, 3.57], "Ge16": [6.97, 1.51, 7.26], "Ge19": [3.33, 4.42, 1.76], "Ge20": [3.84, 5.11, 10.22], "Ge21": [1.81, 9.44, 6.48], "Ge24": [3.41, 7.44, 2.47], "Ge25": [2.23, 1.51, 0.97], "Ge26": [6.75, 5.03, 11.3], "Ge28": [11.63, 3.41, 3.6], "Ge29": [9.45, 1.98, 5.49], "Ge30": [6.23, 7.97, 3.26], "Ge32": [11.36, 10.1, 1.39], "Ge33": [9.67, 1.65, 8.39], "Ge34": [9.47, 11.43, 6.61], "O36": [12.23, 2.0, 2.74], "O37": [2.91, 2.67, 2.05], "O38": [2.76, 3.41, 6.5], "O39": [2.9, 4.24, 11.41], "O40": [0.3, 10.35, 0.46], "O41": [0.81, 3.48, 8.71], "O43": [10.24, 2.49, 6.97], "O44": [10.92, 11.71, 1.94], "O45": [1.66, 0.31, 2.1], "O46": [2.96, 6.23, 9.23], "O47": [2.13, 8.61, 2.14], "O48": [0.94, 2.11, -0.01], "O49": [5.33, 1.25, 10.06], "O50": [9.86, 0.31, 5.16], "O51": [2.12, 6.07, 6.36], "O53": [8.04, 7.73, -0.05], "O54": [3.08, 0.83, 5.11], "O55": [-0.24, 4.95, 10.82], "O56": [7.97, 2.0, 8.62], "O57": [10.09, 7.11, 2.06], "O58": [7.18, 3.25, 3.02], "O60": [5.06, 4.14, 2.07], "O61": [9.63, -0.07, 8.0], "O62": [2.89, 1.65, 8.7], "O63": [4.92, 8.27, 2.17], "O65": [5.39, 2.14, 7.37], "O68": [1.78, 11.09, 7.0], "O69": [8.28, 10.29, 6.06], "O71": [9.81, 9.54, 0.84], "O73": [4.58, 3.93, 9.17], "O74": [5.91, 9.33, 7.26], "O76": [2.08, 9.48, 4.77], "O77": [10.06, 2.93, 4.23], "O78": [0.08, 12.12, 4.79], "O79": [3.34, 0.66, -0.05], "O80": [10.99, 10.66, 6.76], "O82": [3.18, 6.99, 4.14], "O83": [11.06, 4.71, 2.58], "O84": [0.39, 7.7, 11.24], "O85": [0.34, 6.73, 8.55], "O86": [2.54, 4.61, 3.46], "O87": [7.75, 8.55, 2.64], "O88": [7.96, 5.0, 10.06], "O89": [4.58, 11.15, 11.75], "O90": [10.61, 2.2, 9.71], "O91": [5.05, 8.62, 10.46], "O92": [2.64, 8.44, 7.64], "O93": [0.57, 7.02, 3.98], "O94": [7.72, 2.03, 5.77], "O95": [0.52, 4.5, 5.05], "O96": [2.36, 9.66, 10.69], "O100": [7.7, 5.51, 1.33], "O102": [5.99, 9.08, 4.58], "O104": [0.2, 8.75, 6.59], "O105": [5.29, 5.89, 10.85], "O106": [0.8, 1.28, 6.89], "O107": [3.22, 6.14, 1.34], "Ag108": [2.84, 2.75, 4.49]}}]}